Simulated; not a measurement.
{"formula": "Mg4In3Bi4", "space_group": "Immm", "property": "plasma frequency and Fermi velocity", "method": {"name": "r²SCAN+rVV10", "program": "The DFT code and BoltzTraP2 26.3.1", "known_error": "In our tests on 28 metals, its plasma frequencies missed the measured ones by 13% in the median and were mostly too high, most of all in the magnets Fe and FeSn, at 1.7 and 2.6 times the measured."}, "notes": ["BoltzTraP2 interpolated the bands from 313 irreducible k-points. The sums over the Fermi surface are at 300 K, without spin–orbit coupling. The plasma frequency is Drude's, unscreened. All electrons are taken to have one mean free path λ, which isn't calculated. Correlations that make electrons heavier are left out."], "structure": {"cell": {"a": 4.641, "b": 7.64, "c": 17.32}, "sites": [["Mg", "8l", 0, 0.2558, 0.3263], ["In", "2a", 0, 0, 0], ["In", "4j", 0.5, 0, 0.403], ["Bi", "4h", 0, 0.2231, 0.5], ["Bi", "4i", 0, 0, 0.1969]], "relaxed_in": "r²SCAN+rVV10", "starting_structure": "a calculated one from the Alexandria database"}, "values": {"plasma_frequency_eV": 3.44, "rms_fermi_velocity_1e5_m_per_s": 6.35, "resistivity_times_mean_free_path_1e-16_ohm_m2": 28.6, "lowest_plasma_frequency_eV": 2.83, "highest_plasma_frequency_eV": 3.8, "resistivity_times_mean_free_path_along_best_axis_1e-16_ohm_m2": 21.5, "resistivity_times_mean_free_path_along_worst_axis_1e-16_ohm_m2": 42.9}, "ground_state": {"method": "r²SCAN+rVV10", "program": "dft", "energy_above_hull_meV_per_atom": 76, "magnetic_order": "none"}, "notes_on_the_results": {"notes": ["The plasma frequency is 3.80 eV along a, 3.61 along b and 2.83 along c, with a root mean square of 3.44. On their own k-mesh, these sums have 0.31 states per eV and atom at the Fermi level.", "The resistivity times λ is 21.5 × 10⁻¹⁶ Ω m² along a, 28.6 along b and 42.9 along c, with a harmonic mean of 28.6."]}, "run_times": {"this_property": ["r²SCAN+rVV10 single point with band energies, 5 runs (11 atoms, 135 k-points): from 10 s (bands at 51 k-points) to 25 s (bands at 320 k-points) on 16 vCPUs, summing to 92 s.", "BoltzTraP2, band interpolation and Boltzmann transport, 3 runs (11 atoms, 6 bands): from 5 s (51 irreducible k-points) to 7 s (313 irreducible k-points) on 4 vCPUs (AMD EPYC), summing to 17 s.", "Together these used 26 vCPU-minutes."]}}